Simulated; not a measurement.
{"material": "Pnma CoB(001) on P-62m TaN(10-10)", "family": "joints between two conductors", "design": {"substrate": "TaN", "film": "CoB", "fit": 1}, "method": "One abrupt interface between two stoichiometric slabs in vacuum, at 0 K, with the film strained to the substrate. Indices are on the axes of each space group's standard setting. Each crystal was relaxed beforehand in r²SCAN+rVV10 in VASP. The learned potential PET-MAD ranked its faces and endings, and with D3 chose the arrangement, and but for magnetic metals and some other magnets set the film's thinning and inner displacements and each slab's far face, which DFT holds as they are. r²SCAN+rVV10 in our DFT code (PAW, 480 eV, dipole correction) relaxed up to 6 Å on each side of the interface, and the same atoms of each slab alone, for up to three pairs of endings. The values are those of the pair with the highest work of separation less the cost of its two cuts, which is the potential's less what the bare slabs gain in DFT.", "check_against_measurements": {"summary": "The works were compared with published values for 30 pairs. The 6 pairs of solid elements, whose values rest on estimated surface energies, were 0.27 J/m² off (root mean square), but the 24 of a metal on a carbide, nitride or boride, mostly measured as liquid drops and then raised by 28% (the median by which the solid metals' calculated surface energies exceed their liquids' measured surface tensions), were 1.3 J/m² too high on average, and their differences hardly beat predicting none (1.15 against 1.26 J/m²). The work functions of 41 faces, nearly all of elements, were 0.31 eV off, and 0.11 eV too low on average. Works between other compounds, and the distance, are unchecked. About a fifth of the library was added after this comparison: most of its magnets, ordered alloys and semimetals, every crystal of over 24 atoms, and those with Pr, Nd or a noble gas.", "properties": {"work of separation": {"bar": "missed, with an error in a change of 1.18 J/m², against a bar of 0.45 and 1.44 for predicting no change", "least_change_taken_as_resolved": "1.45 J/m²"}, "contact potential": {"bar": "missed, with an error in a change of 0.41 eV, against a bar of 0.30 and 0.82 for predicting no change", "least_change_taken_as_resolved": "0.45 eV"}}}, "warnings": ["Nothing tests how far the two crystals would react in time, or whether this interface could be grown. Other faces, endings or oxygen contents can give very different values."], "substrate": {"formula": "TaN", "space_group": "P-62m", "lattice_lengths_A": [5.193, 5.193, 2.905], "face": "(10-10)", "cells_in_the_ending": 1, "outer_planes_before_relaxing": "TaN, TaN at 1.6 Å, TaN at 2.9 Å", "on_the_relaxed_bare_face": "each element's outermost atom lies at a depth of 0.0 Å for Ta and 0.1 Å for N", "bare_work_function_eV": 3.79}, "film": {"formula": "CoB", "space_group": "Pnma", "lattice_lengths_A": [5.106, 3.041, 3.88], "face": "(001)", "cells_in_the_ending": 1, "outer_planes_before_relaxing": "CoB, CoB at 1.0 Å, CoB at 1.9 Å, CoB at 2.9 Å", "on_the_relaxed_bare_face": "each element's outermost atom lies at a depth of 0.0 Å for Co and 0.1 Å for B", "note": "The lattice lengths are the unstrained crystal's, and the bare levels the strained film's.", "bare_work_function_eV": 4.91}, "fit": "2 cells of CoB(001) on 2 of TaN(10-10), with [110] along [0001], in 30.2 Å² and 84 atoms; the film is strained by +0.1% and −3.0% in the plane and +1.4% along its normal", "values": {"work_of_separation_J_per_m2": 4.9, "shortest_distance_across_A": 1.47, "contact_potential_eV": 1.11}, "standard_errors": {}, "definitions": {"work_of_separation_J_per_m2": "The energy to part the interface into two relaxed slabs, with the film still strained.", "shortest_distance_across_A": "The shortest distance between an atom of the substrate and one of the film.", "contact_potential_eV": "The film's work function less the substrate's, on the bare faces that join."}, "search": ["the learned potential PET-MAD, with D3's dispersion, relaxed 96 placings of 6 pairs of endings, and has a work of separation of 4.92 J/m² for this one", "TaN ends, before relaxing and in one cell of its face, in TaN, TaN at 1.6 Å, TaN at 2.9 Å", "CoB ends, before relaxing and in one cell of its face, in CoB, CoB at 1.0 Å, CoB at 1.9 Å, CoB at 2.9 Å"], "other_endings": ["in the same DFT with CoB ending in another arrangement of the same planes, which ranks 0.29 J/m² behind: contact potential +1.52 eV and work of separation 4.80 J/m², with a bare work function of 5.31 eV for CoB and B–N nearest across (its joined cell's furthest atom, of B, moved 0.26 Å)", "in the same DFT with TaN ending in TaN, TaN at 1.4 Å, TaN at 3.0 Å, which ranks 0.53 J/m² behind: contact potential +0.28 eV and work of separation 4.28 J/m², with a bare work function of 4.62 eV for TaN and B–N nearest across (its joined cell's furthest atom, of B, moved 0.52 Å)"], "bonding": "shortest distance across 1.47 Å (B–N, the film's atom first); contacts within 1.17 times their covalent radii and 0.7 Å of both atoms' shortest: B–N 3.3 per nm² at 1.47 Å, Co–N 3.3 per nm² at 1.87 Å, B–Ta 9.9 per nm² at 2.27–2.52 Å, Co–Ta 16.6 per nm² at 2.30–3.02 Å", "structure": {"cell_A": [[-5.81, 0.0, 0.0], [-2.905, -5.193, 0.0], [0.0, 0.0, 38.4]], "symbols": "Ta N N Ta Ta N Ta N N Ta Ta N Ta N N Ta Ta N Ta N N Ta Ta N Ta N N Ta Ta N Ta N N Ta Ta N B Co Co B B Co Co B B Co Co B B Co Co B B Co Co B B Co Co B B Co Co B B Co Co B B Co Co B B Co Co B B Co Co B B Co Co B", "substrate_atoms": 36, "positions_from_the_learned_potential_A": [[-4.36, -4.96, 7.2], [-5.81, -3.5, 7.17], [-5.81, -0.96, 8.12], [-4.35, -2.54, 8.46], [-2.9, -0.0, 9.99], [-5.81, -3.15, 9.96], [-4.36, -2.6, 11.47], [-5.81, -1.02, 11.75], [-5.81, -3.62, 12.71], [-4.36, -0.0, 12.98], [-5.81, -2.61, 14.49], [-5.81, -0.58, 14.48], [-1.45, -0.0, 15.97], [-5.81, -3.62, 16.27], [-5.8, -0.97, 17.27], [-4.35, -2.6, 17.47], [-5.78, -5.04, 18.84], [-5.82, -3.03, 18.95], [-7.26, -4.96, 7.2], [-2.9, -3.5, 7.17], [-2.9, -0.96, 8.12], [-1.45, -2.54, 8.46], [-5.81, -0.0, 9.99], [-2.9, -3.15, 9.96], [-7.26, -2.6, 11.47], [-2.9, -1.02, 11.75], [-2.9, -3.62, 12.71], [-1.45, -0.0, 12.98], [-2.91, -2.6, 14.48], [-2.9, -0.57, 14.48], [-7.27, -5.19, 15.96], [-2.91, -3.61, 16.21], [-2.92, -1.03, 17.21], [-1.46, -2.58, 17.47], [-0.14, -0.06, 19.15], [-2.9, -3.31, 18.81], [-6.83, -2.03, 31.22], [-4.94, -2.65, 31.23], [-7.0, -3.87, 30.45], [-3.16, -3.32, 30.43], [-4.18, -2.19, 29.43], [-6.18, -1.65, 29.34], [-2.56, -2.95, 28.42], [-6.4, -3.51, 28.42], [-6.82, -2.04, 27.44], [-4.84, -2.58, 27.43], [-7.02, -3.88, 26.48], [-3.19, -3.34, 26.48], [-4.21, -2.21, 25.48], [-6.19, -1.67, 25.47], [-2.55, -2.96, 24.53], [-6.39, -3.51, 24.51], [-6.81, -2.03, 23.54], [-4.84, -2.62, 23.53], [-6.98, -3.84, 22.55], [-3.19, -3.35, 22.54], [-4.33, -2.31, 21.57], [-6.2, -1.55, 21.59], [-2.68, -2.83, 20.61], [-5.7, -2.98, 20.39], [-5.38, -4.63, 31.22], [-0.58, -0.05, 31.23], [-2.64, -1.27, 30.45], [-4.62, -0.72, 30.43], [-2.73, -4.79, 29.43], [-4.73, -4.24, 29.34], [-4.01, -0.36, 28.42], [-2.04, -0.91, 28.42], [-5.37, -4.63, 27.44], [-3.38, -5.18, 27.43], [-2.66, -1.28, 26.48], [-4.64, -0.74, 26.48], [-2.75, -4.8, 25.48], [-4.74, -4.26, 25.47], [-4.01, -0.36, 24.52], [-2.03, -0.91, 24.5], [-5.37, -4.64, 23.51], [-3.39, -5.15, 23.56], [-2.68, -1.34, 22.6], [-4.65, -0.73, 22.64], [-2.69, -4.76, 21.57], [-4.7, -4.34, 21.48], [-4.03, -0.54, 20.74], [-1.99, -0.96, 20.62]], "relaxed_positions_A": [[-4.36, -4.96, 7.2], [-5.81, -3.5, 7.17], [-5.81, -0.96, 8.12], [-4.35, -2.54, 8.46], [-2.9, -0.0, 9.99], [-5.81, -3.15, 9.96], [-4.36, -2.6, 11.47], [-5.81, -1.02, 11.75], [-5.81, -3.62, 12.71], [-4.36, 0.0, 12.98], [-5.81, -2.6, 14.48], [-5.81, -0.56, 14.48], [-1.45, 0.01, 15.97], [-5.81, -3.61, 16.25], [-5.81, -0.99, 17.27], [-4.35, -2.6, 17.48], [-5.77, -5.04, 18.84], [-5.83, -3.03, 18.94], [-7.26, -4.96, 7.2], [-2.9, -3.5, 7.17], [-2.9, -0.96, 8.12], [-1.45, -2.54, 8.46], [-5.81, -0.0, 9.99], [-2.9, -3.15, 9.96], [-7.26, -2.6, 11.47], [-2.9, -1.02, 11.75], [-2.9, -3.62, 12.71], [-1.45, 0.0, 12.98], [-2.91, -2.59, 14.47], [-2.91, -0.55, 14.47], [-7.27, -5.19, 15.97], [-2.91, -3.62, 16.21], [-2.92, -1.03, 17.19], [-1.47, -2.59, 17.47], [-0.1, 0.02, 19.11], [-2.92, -3.23, 18.83], [-6.8, -2.02, 31.24], [-4.91, -2.63, 31.25], [-6.97, -3.85, 30.47], [-3.14, -3.3, 30.45], [-4.16, -2.17, 29.45], [-6.15, -1.63, 29.36], [-2.53, -2.94, 28.45], [-6.37, -3.49, 28.44], [-6.79, -2.02, 27.46], [-4.81, -2.57, 27.45], [-6.99, -3.86, 26.5], [-3.16, -3.32, 26.5], [-4.18, -2.19, 25.5], [-6.16, -1.65, 25.49], [-2.53, -2.95, 24.55], [-6.35, -3.49, 24.52], [-6.78, -2.01, 23.55], [-4.8, -2.59, 23.52], [-6.93, -3.79, 22.55], [-3.18, -3.34, 22.55], [-4.31, -2.31, 21.56], [-6.16, -1.54, 21.57], [-2.65, -2.8, 20.63], [-5.74, -3.0, 20.41], [-5.35, -4.61, 31.24], [-0.55, -0.03, 31.25], [-2.62, -1.25, 30.47], [-4.59, -0.71, 30.45], [-2.7, -4.77, 29.45], [-4.7, -4.23, 29.36], [-3.99, -0.34, 28.45], [-2.01, -0.9, 28.44], [-5.34, -4.62, 27.46], [-3.36, -5.16, 27.45], [-2.63, -1.27, 26.5], [-4.62, -0.72, 26.5], [-2.73, -4.79, 25.5], [-4.71, -4.25, 25.49], [-3.99, -0.35, 24.54], [-2.0, -0.89, 24.53], [-5.35, -4.63, 23.52], [-3.35, -5.13, 23.55], [-2.62, -1.31, 22.6], [-4.61, -0.71, 22.64], [-2.65, -4.73, 21.56], [-4.71, -4.33, 21.45], [-4.0, -0.53, 20.72], [-1.9, -0.95, 20.58]], "largest_force_eV_per_A": 0.064}, "run_times": ["structure search with the learned potential PET-MAD and D3 (84 atoms): 221 s on 16 vCPUs (AMD EPYC).", "r²SCAN+rVV10 relaxation of a slab in our DFT code, 7 runs (36 to 84 atoms): 30 to 251 s each on 16 vCPUs (AMD EPYC).", "r²SCAN+rVV10 single point of a slab in our DFT code, 7 runs (36 to 84 atoms): 19 to 168 s each on 16 vCPUs (AMD EPYC)."]}